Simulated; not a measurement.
{"formula": "GdTc3O12", "space_group": "R3c", "property": "electric field gradients and quadrupole couplings", "method": {"name": "r²SCAN", "program": "dft", "known_error": "In our tests on 74 crystals, none a known magnet or with a U, 83 quadrupole couplings lay typically 10% from the measured ones, but small ones can be far off, and in four salts with nearly degenerate d orbitals Fe's Mössbauer splittings were mostly 1.6 to 3 times too large."}, "notes": ["The gradients are for atoms at rest. Vzz is the tensor's principal value of largest size. A coupling is the size of eQVzz/h, for the isotope's tabulated quadrupole moment Q (Stone, IAEA, INDC(NDS)-0833, 2021). A site's number counts its element's sites in the structure's order.", "Spin–orbit coupling is left out, which can move the gradients at and beside Gd. In our tests it moved some heavy elements' by next to nothing, and Bi's in Bi₂Se₃ by over half.", "The gradient at Gd is less sure than the known error says: in our tests on three metals, Gd's was 0.4 to 1.6 times the measured one.", "The gradients are those of the magnetic state, whose order, uneven filling of the orbitals or slight distortion can give a site a gradient or an asymmetry that the structure's symmetry forbids. Where it makes a site's atoms differ, the largest is given. An NQR line leaves out the hyperfine field of that order, which would split it.", "The remaining notes are on the crystal's structure and ground state.", "The gap in r²SCAN is typically 20 to 30% too narrow, by our tests.", "r²SCAN can choose the wrong magnetic order, or give one to a crystal that really has none."], "caution": "Some of these results are doubtful; see the notes after them.", "structure": {"cell": {"a": 10.598, "c": 21.34}, "sites": [["Gd", "6a", 0, 0, 0], ["Tc", "18b", 0.0419, 0.2663, 0.1402], ["O", "18b", 0.0067, 0.1665, 0.071], ["O", "18b", 0.1215, 0.2071, 0.1914], ["O", "18b", 0.0886, 0.3094, 0.8387], ["O", "18b", 0.1607, 0.4516, 0.1251]], "relaxed_in": "r²SCAN", "starting_structure": "a guess, made by putting other elements into another crystal's structure, and relaxing or resizing it with learned potentials"}, "values": {"sites": {"Gd": {"Vzz_1e21_V_per_m2": 11.7, "asymmetry": 0.0, "isotope": "155Gd", "quadrupole_coupling_size_MHz": 358, "highest_NQR_line_MHz": 179}, "Tc": {"Vzz_1e21_V_per_m2": -2.66, "asymmetry": 0.99, "isotope": "99Tc", "quadrupole_coupling_size_MHz": 8.31, "highest_NQR_line_MHz": 1.27}, "O1": {"Vzz_1e21_V_per_m2": 4.84, "asymmetry": 0.51, "Vzz_axis": "towards a neighbouring Tc", "isotope": "17O", "quadrupole_coupling_size_MHz": 3.0, "highest_NQR_line_MHz": 0.859}, "O2": {"Vzz_1e21_V_per_m2": -3.26, "asymmetry": 0.45, "Vzz_axis": "at 80° to its shortest bond (to Tc)", "isotope": "17O", "quadrupole_coupling_size_MHz": 2.02, "highest_NQR_line_MHz": 0.583}, "O3": {"Vzz_1e21_V_per_m2": -2.76, "asymmetry": 0.83, "Vzz_axis": "at 82° to its shortest bond (to Tc)", "isotope": "17O", "quadrupole_coupling_size_MHz": 1.71, "highest_NQR_line_MHz": 0.465}, "O4": {"Vzz_1e21_V_per_m2": 4.85, "asymmetry": 0.44, "Vzz_axis": "towards a neighbouring Tc", "isotope": "17O", "quadrupole_coupling_size_MHz": 3.0, "highest_NQR_line_MHz": 0.87}}}, "ground_state": {"method": "r²SCAN", "program": "dft", "energy_above_hull_meV_per_atom": 0, "magnetic_order": "ferromagnetic", "kind_of_order_is_decided_in_this_method": false}, "notes_on_the_results": {"notes": ["By Löwdin's projections, O1's p orbital along the axis of Vzz holds 1.49 electrons, and the two across it 1.66 each on average; O2's p orbital along the axis of Vzz holds 1.60 electrons, and the two across it 1.50 each on average; O4's p orbital along the axis of Vzz holds 1.49 electrons, and the two across it 1.66 each on average. These counts move charge from anions to cations, so they compare only between sites with like neighbours, and to about 0.03 electron. In our tests an imbalance of under 0.2 electron followed the gradient poorly.", "Where the asymmetry is near 1, Vzz's sign and axis say little.", "The remaining notes are on the crystal's structure and ground state.", "The crystal's relaxation moved far from the starting structure.", "The magnetic order is undecided, since the lowest states are too close to rank with confidence. The spins lie 7.1 Å or more apart and hardly couple, so they would be paramagnetic at all but the lowest temperatures."]}, "run_times": {"this_property": ["r²SCAN single point with electric field gradients, 2 runs (32 atoms, 4×4×4 k-mesh, spin-polarised): 5.6 to 12 min each on 16 vCPUs.", "r²SCAN single point, 2 runs (32 atoms, 4×4×4 k-mesh, spin-polarised): 7.9 to 17 min each on 16 vCPUs (Intel Xeon).", "Together these used 11 vCPU-hours."]}}